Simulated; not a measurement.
{"formula": "Sr2CaPd", "space_group": "Pnma", "property": "electric field gradients and quadrupole couplings", "method": {"name": "r²SCAN", "program": "our DFT code", "known_error": "In our tests on 74 crystals, 83 quadrupole couplings of various elements lay typically 10% from the measured ones, and within 25% four times in five, though small ones can be far off."}, "notes": ["The gradients are for atoms at rest. Vzz is the tensor's principal value of largest size. A coupling is the size of eQVzz/h, for the isotope's tabulated quadrupole moment Q (Stone, IAEA, INDC(NDS)-0833, 2021).", "The gradient at Pd is what is left of large parts that cancel. In our repeats of gradients over 0.3 × 10²¹ V/m² that passed our other checks, our DFT code's and VASP's sizes differed by over a quarter at 3 of 36 sites of Pd and 12 of 55 of Pt."], "caution": "Some of these results are doubtful; see the notes after them.", "values": {"sites": {"Sr": {"Vzz_1e21_V_per_m2": 2.86, "asymmetry": 0.66, "isotope": "87Sr", "quadrupole_coupling_size_MHz": 21.1, "highest_NQR_line_MHz": 3.39}, "Ca": {"Vzz_1e21_V_per_m2": -2.97, "asymmetry": 0.2, "Vzz_axis": "towards a neighbouring Pd", "isotope": "43Ca", "quadrupole_coupling_size_MHz": 2.93, "highest_NQR_line_MHz": 0.626}, "Pd": {"Vzz_1e21_V_per_m2": -4.13, "asymmetry": 0.94, "isotope": "105Pd", "quadrupole_coupling_size_MHz": 66.0, "highest_NQR_line_MHz": 17.6}}}, "structure": {"cell": {"a": 7.967, "b": 10.418, "c": 7.084}, "sites": [["Sr", "8d", 0.1697, 0.0703, 0.1749], ["Ca", "4c", 0.052, 0.25, 0.664], ["Pd", "4c", 0.3747, 0.25, 0.4743]], "relaxed_in": "r²SCAN", "starting_structure": "a calculated one from the Alexandria database"}, "ground_state": {"method": "r²SCAN", "program": "our DFT code", "energy_above_hull_meV_per_atom": 20, "magnetic_order": "none"}, "notes_on_the_results": {"notes": ["At Sr and Pd, a coarser mesh of k-points may change the gradient by up to a quarter, or by 0.04 × 10²¹ V/m² where it is small.", "Where the asymmetry is near 1, Vzz's sign and axis say little."]}, "run_times": {"this_property": ["Our DFT code, r²SCAN single point with electric field gradients, 2 runs (16 atoms): 17 s (160 k-points) and 22 s (336 k-points) on 16 vCPUs (AMD EPYC)."]}}